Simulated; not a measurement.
{"formula": "Ta3Nb3Sn2", "space_group": "Pmm2", "property": "electric field gradients and quadrupole couplings", "method": {"name": "r²SCAN", "program": "dft", "known_error": "In our tests on 74 crystals, 83 quadrupole couplings of various elements lay typically 10% from the measured ones, and within 25% four times in five, though small ones can be far off."}, "notes": ["The gradients are for atoms at rest. Vzz is the tensor's principal value of largest size. A coupling is the size of eQVzz/h, for the isotope's tabulated quadrupole moment Q (Stone, IAEA, INDC(NDS)-0833, 2021). A site's number counts its element's sites in the structure's order.", "Spin–orbit coupling is left out, which can move the gradients at and beside Ta and Sn. In our tests it moved some heavy elements' by next to nothing, and Bi's in Bi₂Se₃ by over half."], "caution": "Some of these results are doubtful; see the notes after them.", "values": {"sites": {"Ta1": {"Vzz_1e21_V_per_m2": -5.98, "asymmetry": 0.07, "isotope": "181Ta", "quadrupole_coupling_size_MHz": 459, "highest_NQR_line_MHz": 98.2}, "Ta2": {"Vzz_1e21_V_per_m2": -5.28, "asymmetry": 1.0, "isotope": "181Ta", "quadrupole_coupling_size_MHz": 405, "highest_NQR_line_MHz": 77.5}, "Nb1": {"Vzz_1e21_V_per_m2": -3.45, "asymmetry": 0.81, "Vzz_axis": "along a", "isotope": "93Nb", "quadrupole_coupling_size_MHz": 26.7, "highest_NQR_line_MHz": 4.2}, "Nb2": {"Vzz_1e21_V_per_m2": 7.66, "asymmetry": 0.19, "Vzz_axis": "along a (towards a neighbouring Nb)", "isotope": "93Nb", "quadrupole_coupling_size_MHz": 59.3, "highest_NQR_line_MHz": 9.85}, "Sn1": {"Vzz_1e21_V_per_m2": -1.6, "asymmetry": 0.85}, "Sn2": {"Vzz_1e21_V_per_m2": -1.92, "asymmetry": 0.79}}}, "structure": {"cell": {"a": 5.235, "b": 5.358, "c": 5.303}, "sites": [["Ta", "1a", 0, 0, 0], ["Ta", "2h", 0.5, 0.247, 0.2416], ["Nb", "1a", 0, 0, 0.4876], ["Nb", "2f", 0.2537, 0.5, 0.7445], ["Sn", "1b", 0, 0.5, 0.2447], ["Sn", "1c", 0.5, 0, 0.7416]], "relaxed_in": "r²SCAN", "starting_structure": "a calculated one from the Open Quantum Materials Database"}, "ground_state": {"method": "r²SCAN", "program": "dft", "energy_above_hull_meV_per_atom": 2, "magnetic_order": "none"}, "notes_on_the_results": {"notes": ["By Löwdin's projections, Nb1's d orbitals hold 4.43 electrons, and dxy + dx²−y² − (dxz + dyz)/2 − dz² is +0.02, with z along the axis of Vzz; Nb2's d orbitals hold 4.41 electrons, and dxy + dx²−y² − (dxz + dyz)/2 − dz² is −0.07, with z along the axis of Vzz. These counts move charge from anions to cations, so they compare only between sites with like neighbours, and to about 0.03 electron. A positive imbalance makes Vzz more positive, but uneven p orbitals, which aren't counted, often outweigh it.", "At Ta1, Ta2, Sn1 and Sn2, a coarser mesh of k-points may change the gradient by up to a quarter, or by 0.04 × 10²¹ V/m² where it is small.", "Where the asymmetry is near 1, Vzz's sign and axis say little."]}, "run_times": {"this_property": ["r²SCAN single point with electric field gradients, 2 runs (8 atoms): 21 s (1,296 k-points) and 35 s (2,662 k-points) on 16 vCPUs.", "r²SCAN single point (8 atoms, 588 k-points): 32 s on 4 vCPUs (AMD EPYC).", "Together these used 17 vCPU-minutes."]}}